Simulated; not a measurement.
{"formula": "Rb2KCeCl6", "space_group": "P2_1/c", "property": "Bader charges", "method": {"name": "r²SCAN+U (U = 1 eV on Ce), with Bader's analysis of the density", "program": "our DFT code", "known_error": "In our tests on over 100 crystals, our DFT code's and VASP's mean charges of an element differed by 0.01 e in the median, and by about 0.3 e at most, in perchlorates, where our DFT code's match a calculation with all the electrons."}, "notes": ["A Bader charge is not an oxidation state: in a salt it's usually smaller, and in an alloy it also counts how the atoms share the space.", "Our own script averages the atoms' charges, and gives any maximum of the density on a bond between two like atoms of a non-metal or metalloid to those atoms.", "The remaining notes are on the crystal's structure and ground state.", "In our tests on UO₂, CeO₂ and CeF₃, the gap in r²SCAN+U was about 1 to 3 eV too narrow (against the measured gaps in Chen and Kaltsoyannis, J. Phys. Chem. C 126, 11426, 2022; Lukens et al., Chemical Science, 2023; and Itoh et al., Journal of Luminescence, 2009).", "r²SCAN+U can choose the wrong magnetic order, or give one to a crystal that really has none."], "caution": "The crystal's structure or ground state is in some doubt; see the notes after the results.", "values": {"mean_charges_e": {"Rb": 0.88, "K": 0.86, "Ce": 2.09, "Cl": -0.79}, "mean_basin_volumes_Å3": {"Rb": 29.8, "K": 21.3, "Ce": 20.0, "Cl": 38.6}}, "structure": {"cell": {"a": 7.662, "b": 8.156, "c": 13.286, "beta": 124.03}, "sites": [["Rb", "4e", 0.2191, 0.073, 0.7464], ["K", "2a", 0, 0, 0], ["Ce", "2d", 0.5, 0, 0.5], ["Cl", "4e", 0.1551, 0.1842, 0.4467], ["Cl", "4e", 0.2566, 0.7179, 0.4346], ["Cl", "4e", 0.3803, 0.0451, 0.2635]], "relaxed_in": "r²SCAN+U (U = 1 eV on Ce)", "starting_structure": "a calculated one from the Alexandria database"}, "ground_state": {"method": "r²SCAN+U", "program": "our DFT code", "energy_above_hull_meV_per_atom": 19, "magnetic_order": "ferromagnetic", "kind_of_order_is_decided_in_this_method": false}, "notes_on_the_results": {"notes": ["The basins leave out 3% of the cell, where the density is under 0.001 electrons per bohr³.", "The remaining notes are on the crystal's structure and ground state.", "The magnetic order is undecided, since the lowest states are too close to rank with confidence. The spins lie 7.7 Å or more apart and hardly couple, so they would be paramagnetic at all but the lowest temperatures."]}, "run_times": {"this_property": ["Our DFT code, r²SCAN+U single point with Bader charges (20 atoms, 60 k-points, spin-polarised): 64 s on 16 vCPUs (Intel Xeon)."]}}